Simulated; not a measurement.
{"formula": "LuTa3O9", "space_group": "Pnma", "property": "lattice thermal conductivity", "of": {"temperature_K": 300}, "method": {"name": "the phonons' Boltzmann equation with three-phonon, four-phonon and isotope scattering, and wave-like tunnelling between branches, on forces from r²SCAN", "program": "The DFT code, phono3py 4.13 and FourPhonon 1.3, with our own scripts for the force constants", "known_error": "In our test of r²SCAN near 300 K on 44 crystals that are bonded in three dimensions, it lay typically 13% above single crystals' measured values and 50% above polycrystals', and one in ten was off by a factor of 2."}, "notes": ["The crystal is taken as perfectly ordered, and any mixing of its elements on one kind of site, as in a solid solution, would usually lower the conductivity, and greatly if their masses differ widely.", "The conductivity is a mean over directions, for the perfect lattice as it is at 0 K, whether or not that survives to this temperature.", "The force constants were fitted to the forces in 36 randomly displaced supercells, with Born charges found by perturbation theory with r²SCAN.", "The strongest bonds set the cubic forces' share, which says little of a loosely held atom.", "The carriers' medians are weighted by the heat that each mode carries, and that of the free path needn't be the product of the other two. These medians follow whichever modes still carry the heat, so more scattering can raise them.", "Branches are counted from the lowest at each wavevector.", "The phonons' mesh has 75 wavevectors, and a listed mode's share of the heat is that of all its equivalent wavevectors together. The modes nearest Γ also stand for the longer waves that the mesh misses, so their shares, and those of the lowest frequencies, depend on the mesh.", "Tunnelling between branches is in the conductivity, and is left out of the shares of the heat and of the medians.", "An element's sites are numbered in the order in which the structure lists them.", "Wavevectors q are in the reciprocal axes of the conventional cell.", "The values leave out spin–orbit coupling.", "The remaining notes are on the crystal's structure and ground state.", "In a wide-gap oxide of Ti, V, Nb, Ta, Mo or W, the gap in r²SCAN is typically 0 to 15% below the measured edge of absorption, by our tests."], "caution": "Some of these results are doubtful; see the notes after them.", "values": {"conductivity_W_per_m_K": 4.1, "conductivity_by_axis_W_per_m_K": null, "isotopically_pure_conductivity_W_per_m_K": 4.1, "conductivity_in_100_nm_grains_W_per_m_K": 3.2, "frequency_below_which_heat_is_carried_in_100_nm_grains_cm-1": {"50%": 72, "90%": 247}, "percent_of_heat_by_the_lowest_three_branches_in_100_nm_grains": 41, "lattice_thermal_diffusivity_mm2_per_s": 1.5, "isochoric_heat_capacity_MJ_per_m3_K": 2.7, "heat_carriers": {"median_free_path_nm": 24, "median_speed_km_per_s": 2.5, "median_lifetime_ps": 8.1, "percent_of_heat_capacity_that_carries_half_the_heat": 0.82}, "frequency_below_which_heat_is_carried_cm-1": {"50%": 63, "90%": 189}, "percent_of_heat_by_frequency_cm-1": {"0 to 50": 32, "50 to 100": 41, "100 to 150": 13, "150 to 200": 5, "200 to 250": 2, "250 to 300": 1, "300 to 350": 1, "over 350": 5}, "percent_of_heat_by_branch": {"1": 20, "2": 23, "3": 7, "4": 5, "5": 4, "6": 6, "7 to 156": 34}, "modes_that_carry_the_most_heat": [{"branch": 2, "at": "q = (0, 0, 1/3)", "equivalent_wavevectors": 2, "frequency_cm-1": 28, "speed_km_per_s": 3.0, "lifetime_ps": 45, "percent_of_heat": 4.2}, {"branch": 2, "at": "q = (1/5, 0, 0)", "equivalent_wavevectors": 2, "frequency_cm-1": 35, "speed_km_per_s": 3.2, "lifetime_ps": 36, "percent_of_heat": 4.1}, {"branch": 1, "at": "q = (0, 1/5, 1/3)", "equivalent_wavevectors": 4, "frequency_cm-1": 39, "speed_km_per_s": 3.0, "lifetime_ps": 26, "percent_of_heat": 3.9}, {"branch": 3, "at": "q = (0, 1/5, 0)", "equivalent_wavevectors": 2, "frequency_cm-1": 57, "speed_km_per_s": 5.8, "lifetime_ps": 12, "percent_of_heat": 3.8}, {"branch": 6, "at": "q = (1/5, 0, 0)", "equivalent_wavevectors": 2, "frequency_cm-1": 63, "speed_km_per_s": 5.3, "lifetime_ps": 10, "percent_of_heat": 3.4}, {"branch": 5, "at": "q = (0, 1/5, 1/3)", "equivalent_wavevectors": 4, "frequency_cm-1": 68, "speed_km_per_s": 4.9, "lifetime_ps": 7.6, "percent_of_heat": 3.1}, {"branch": 2, "at": "q = (0, 1/5, 0)", "equivalent_wavevectors": 2, "frequency_cm-1": 27, "speed_km_per_s": 2.9, "lifetime_ps": 38, "percent_of_heat": 2.9}, {"branch": 1, "at": "q = (1/5, 1/5, 0)", "equivalent_wavevectors": 4, "frequency_cm-1": 41, "speed_km_per_s": 2.8, "lifetime_ps": 18, "percent_of_heat": 2.6}], "heat_capacity_weighted_anharmonic_linewidth_percent_of_frequency": 2.4, "cubic_forces_at_classical_thermal_displacements_percent_of_harmonic": 12, "four_phonon_percent_of_heat_carrying_phonons_scattering": 6, "tunnelling_percent_of_conductivity": 17}, "structure": {"cell": {"a": 6.365, "b": 7.535, "c": 12.423}, "sites": [["Lu", "4c", 0.0594, 0.25, 0.4651], ["Ta", "4a", 0, 0, 0], ["Ta", "8d", 0.1948, 0.0027, 0.7116], ["O", "4c", 0.1469, 0.25, 0.663], ["O", "4c", 0.3023, 0.25, 0.1903], ["O", "4c", 0.4226, 0.25, 0.4702], ["O", "8d", 0.0075, 0.0505, 0.8423], ["O", "8d", 0.1136, 0.0426, 0.3315], ["O", "8d", 0.2016, 0.534, 0.5344]], "relaxed_in": "r²SCAN", "starting_structure": "a calculated one from the Materials Project"}, "ground_state": {"method": "r²SCAN", "program": "dft", "energy_above_hull_meV_per_atom": 21, "magnetic_order": "none"}, "notes_on_the_results": {"notes": ["The values by direction aren't settled, since the mesh of phonons is too coarse for them.", "The conductivity would be 6% higher without four-phonon scattering, and unchanged in the relaxation-time approximation.", "Our own correction for the longest sound waves, which phono3py's mesh samples poorly, gives 16% of the conductivity.", "The grains' walls are taken to scatter every phonon. The conductivity in grains includes 0.72 W/(m K) of tunnelling, which was calculated again with the walls' scattering added to the modes' widths.", "Tunnelling isn't calculated again for the mean values without four-phonon scattering and with one isotope of each element, but is held at 0.72 W/(m K).", "By the fitted force constants, the lowest optical mode at Γ is 48 cm⁻¹, moving the atoms mostly along b, with 85% of its kinetic energy on Ta (83% on Ta1) and 12% on Lu; and the lowest mode of the waves that double the cell, at q = (0, 0, 1/2), is 35 cm⁻¹, moving the atoms mostly along b, with 70% of its kinetic energy on Ta (41% on Ta1 and 29% on Ta2), 18% on Lu and 11% on O. Under 40 cm⁻¹ the fit can be off by tens of cm⁻¹, and can hide a weak instability. A mode can be low because its atoms are heavy, so these shares needn't show which atom is held most loosely.", "A separate calculation of its harmonic spectrum, by frozen waves, found no imaginary mode at its own wavevectors.", "The remaining notes are on the crystal's structure and ground state.", "Another structure of this formula, one from the Materials Project in space group P2_1/m, lies 16 meV per atom below the crystal."]}, "run_times": {"this_property": ["Drawing of randomly displaced supercells: 6 s on 4 vCPUs (Intel Xeon).", "r²SCAN single point, 40 runs: from 19 s (156 atoms, 2 k-points) to 2.7 min (260 atoms, 6 k-points) on 16 vCPUs (Intel Xeon), summing to 38 min.", "r²SCAN DFPT permittivity and Born charges with their ground state (52 atoms, 18 k-points, further k-points of its own for the field's response): 82 s on 16 vCPUs (Intel Xeon).", "phono3py and FourPhonon, phonon Boltzmann transport with three-phonon scattering and randomly sampled four-phonon processes, after a fit of force constants to given forces (52 atoms, 75 three-phonon q-points): 9.3 min on 16 vCPUs (AMD EPYC).", "Together these used 13 vCPU-hours."]}}